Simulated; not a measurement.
{"subject": "Diffusion of one Ta adatom on Mo(110) under 1.5% of biaxial tension", "series": ["Adatoms on Mo(110) under 1.5% of biaxial tension, in which the adatom changes", "Ta adatoms on Mo(110), under strain, in which the biaxial strain changes"], "substrate": "The cell has Mo₆₄ and one adatom, in 11.05 × 11.05 Å at 109°, and is 22.2 Å high. It was cut from the bcc crystal (a = 3.143 Å in r²SCAN+rVV10), with close-packed rows along x, and its lowest 32 atoms are held. The clean slab was relaxed in each semilocal method, also from one random shake, which found nothing lower by over 0.02 eV. No other reconstruction was tried, whatever the real face does.", "method": {"r²SCAN+rVV10": "Plane-wave PAW in the DFT code, with a cutoff of 450 eV (the middle of a smooth one), 3 × 3 k-points centred on Γ, Gaussian smearing of 0.15 eV extrapolated to zero, and a dipole correction. Sites and saddles were run without spin, unless a test of each found a lower magnetic state. Each site and saddle is converged to 0.03 eV/Å on DFT's own forces, and each saddle's DFT curvature along its path is negative or nearly zero, unless a doubt says otherwise. Forces had an SCF tolerance of 1e-6 eV an atom, which is looser than the default. Each energy had the default, and the program's search for lower electronic states.", "PBEsol": "Converged in the same way at its own lattice constant (-0.4%), with a cutoff of 420 eV. Its points began at r²SCAN+rVV10's, and it had no search of its own for other sites or paths.", "RPBE": "Converged in the same way at its own lattice constant (+1.0%), with a cutoff of 420 eV. Its points began at r²SCAN+rVV10's, and it had no search of its own for other sites or paths.", "search": "The learned potential PET-MAD-S v1.6.0 and then PET-OMat-S v1.0.0, corrected to this case's 10 r²SCAN+rVV10 points, proposed the structures. From 6 unlike places it found 1 site and traced 2 paths between sites, and 2 exchanges with one surface atom, of which DFT followed the lowest if it came within about 0.6 eV of the hops. Every energy here is DFT's, but which sites a saddle joins, and the stability of each point in other directions, rest on that corrected potential. An exchange that DFT didn't follow can still end far below the adatom's lowest site.", "left_out": "The energies have no zero-point or thermal part, and no spin–orbit coupling. The cell is neutral, and the surface has no defects but those named."}, "known_errors": ["No measurement on a strained, capped, alloyed or partly covered metal was compared. Against 87 measured barriers on flat faces, mostly of metals, r²SCAN+rVV10's median error is 26% (0.08 eV), more often too high than too low, which misses our mark of 20%. Between cases that share an adatom or a substrate and differ by over 0.1 eV, it has the right order in 169 of 186 pairs, with a mean error of 47% of the mean difference. The measurements have errors too, and those of different laboratories sometimes differ severalfold. On the 67 that all three have, the median errors are 25% in r²SCAN+rVV10, 26% in PBEsol and 19% in RPBE.", "Against 26 measured adsorption energies of metal atoms, nearly all on metals, r²SCAN+rVV10's median error is 26% (0.53 eV; always guessing the measured median gives 15%), and it binds too strongly in 21. That misses our mark of 10%.", "A harder search from other starts, begun on another potential, was made for 24 random cases of this sort. It changed none of 31 barriers by over 0.03 eV, and 2 more had a value in only one of the searches. Rearranged structures are only met by chance, and it met one over 0.1 eV below the usual search's lowest in 1 of those cases. In one its lowest site was 1.6 eV (20%) higher.", "In 15 random cases on flat metals, two more layers with a finer k-mesh and more vacuum changed barriers by a mean of 0.01 eV (2% of their mean size) and at most 0.03 eV, and adsorption energies by a mean of 0.04 eV (1% or less of their mean size) and at most 0.14 eV. In 1 case the larger cell gave no barrier. In one more the two cells' lowest sites were unlike structures, 2.8 eV apart.", "In 11 random cases on flat metals, a wider cell changed barriers by a mean of 0.01 eV (3% of their mean size) and at most 0.07 eV, and adsorption energies by a mean of 0.04 eV (1% of their mean size) and at most 0.11 eV. In one more the two cells' lowest sites were unlike structures, 1.1 eV apart."], "meanings": "An adsorption energy is from the clean slab and the free atom, and is negative where the atom binds. A barrier for hopping is the highest saddle on the lowest route that was found from the adatom's lowest site to a copy of it, less that site's energy. A structure counts as rearranged, and not as a site, if an atom of the slab has left its place, or if the adatom lies over 2 Å below where it would touch the slab from above (by covalent radii).", "energies_eV": {"barrier for hopping, in the easiest direction": {"r²SCAN+rVV10": 0.558, "PBEsol": 0.558, "RPBE": 0.529}, "adsorption energy": {"r²SCAN+rVV10": -7.11, "PBEsol": -7.739, "RPBE": -6.438}}, "agreement_between_methods": ["The barrier for hopping spans 0.029 eV among these 3 methods, or 5% of their mean size.", "The adsorption energy spans 1.301 eV among these 3 methods, or 18% of their mean size.", "They agree on the sign of each energy that more than one of them gives."], "rates_per_second": {"about": "At 25, 100, 250 and 400 °C, for crossing one copy of that saddle from the site that its barrier counts from, by transition-state theory with no tunnelling or recrossing. Every method takes r²SCAN+rVV10's prefactors, which treat the adatom alone, on a held slab, as a quantum harmonic oscillator. The prefactors haven't been checked against measurements, and an error of 0.1 eV in a barrier changes a rate 49-fold at 25 °C and 5.6-fold at 400 °C.", "hopping, in the easiest direction": {"prefactor": "1.3e12, 1.3e12, 1.3e12, 1.3e12 (from vibrations of 1.3, 2.9 and 5.0 THz at the site, and 2.8 and 5.1 THz across the saddle)", "r²SCAN+rVV10": "5.0e2, 3.9e4, 5.6e6, 8.9e7", "PBEsol": "5.0e2, 3.9e4, 5.6e6, 8.9e7", "RPBE": "1.5e3, 9.6e4, 1.1e7, 1.5e8", "fastest_over_slowest": "3.1, 2.5, 1.9, 1.6"}}, "routes_in_r²SCAN+rVV10": {"barrier for hopping, in the easiest direction": "Routes of this height span the whole plane. On the corrected potential one of them has 1 move, of 2.8 Å, and advances by (0.9, -2.6) Å."}, "sites_and_saddles_in_r²SCAN+rVV10": {"lowest site": {"place": "a long bridge (the lattice's own site)", "nearest_neighbours_A": "2 Mo at 2.48, 2 Mo at 2.81", "height_over_the_clean_slab's_outermost_atom_A": 1.85, "most_displaced_atom_of_the_slab": "Mo, by 0.12 Å", "adatom's_Bader_charge_e": 0.23, "adatom's_Hirshfeld_moment_muB": 0.0, "change_in_the_work_function_eV": -0.48, "atoms_around_the_adatom_A": "Ta 0.00 0.00 0.00; Mo 0.94 1.33 -1.86; Mo -0.94 -1.33 -1.86; Mo 1.80 -1.27 -1.75; Mo -1.80 1.27 -1.75; Mo 0.00 0.00 -4.00"}, "saddle of the hop": {"energy_over_the_lowest_site_eV": 0.558, "place": "a short bridge", "nearest_neighbours_A": "2 Mo at 2.42", "height_over_the_clean_slab's_outermost_atom_A": 1.89, "most_displaced_atom_of_the_slab": "Mo, by 0.12 Å", "adatom's_Bader_charge_e": 0.25, "adatom's_Hirshfeld_moment_muB": 0.0, "change_in_the_work_function_eV": -0.44, "adatom's_rough_share_of_the_motion_along_the_path": 0.96, "atoms_around_the_adatom_A": "Ta 0.00 0.00 0.00; Mo -1.47 -0.05 -1.92; Mo 1.48 0.05 -1.91; Mo -0.42 -2.53 -1.81; Mo 0.43 2.53 -1.81; Mo -2.29 2.59 -1.84; Mo 2.30 -2.59 -1.84"}}, "clean_surface": {"work_function_eV": {"r²SCAN+rVV10": 4.68, "PBEsol": 4.66, "RPBE": 4.38}, "top_layer's_d_band_centre_from_the_Fermi_level_eV": {"r²SCAN+rVV10": {"Mo": -0.2}}}, "free_atom": {"moment_muB": {"r²SCAN+rVV10": 3.0, "PBEsol": 3.0, "RPBE": 3.0}}, "run_times": ["r²SCAN+rVV10 relaxation of a bulk metal in the DFT code (1 atoms): 9 s on 8 vCPUs (AMD EPYC).", "r²SCAN+rVV10 relaxation of a clean slab (64 atoms): 435 s on 16 vCPUs (AMD EPYC).", "search for sites and paths on the learned potential PET-MAD-S v1.6.0 (65 atoms): 271 s on 8 vCPUs (AMD EPYC).", "r²SCAN+rVV10 single points that steer the search in the DFT code, 3 runs (65 atoms): 11 to 22 s each on one H100.", "search for sites and paths on the learned potential PET-OMat-S v1.0.0, corrected to the DFT points so far, 2 runs (65 atoms): 93 to 320 s each on 8 vCPUs (AMD EPYC, Intel Xeon).", "r²SCAN+rVV10 points that settle a minimum, and its search for lower states, in the DFT code (65 atoms): 43 s on one H100.", "r²SCAN+rVV10 points that settle a saddle, and its search for lower states, in the DFT code (65 atoms): 50 s on one H100.", "r²SCAN+rVV10 single point of a clean slab, with the search for lower states, in the DFT code (64 atoms): 434 s on 16 vCPUs (AMD EPYC).", "r²SCAN+rVV10 states of a free atom in the DFT code (1 atoms): 49 s on 8 vCPUs (AMD EPYC).", "r²SCAN+rVV10 single points for the adatom's vibrations in the DFT code, 2 runs (65 atoms): 22 to 26 s each on one H100.", "PBEsol relaxation of a bulk metal in the DFT code (1 atoms): 7 s on 8 vCPUs (AMD EPYC).", "PBEsol relaxation of a clean slab, 2 runs (64 atoms): 27 to 379 s each on 16 vCPUs (AMD EPYC).", "PBEsol single point of a clean slab, with the search for lower states, in the DFT code (64 atoms): 327 s on 16 vCPUs (AMD EPYC).", "PBEsol states of a free atom in the DFT code (1 atoms): 16 s on 8 vCPUs (AMD EPYC).", "PBEsol points that settle a minimum, and its search for lower states, in the DFT code (65 atoms): 34 s on one H100.", "PBEsol points that settle a saddle, and its search for lower states, in the DFT code (65 atoms): 29 s on one H100.", "RPBE relaxation of a bulk metal in the DFT code (1 atoms): 7 s on 8 vCPUs (AMD EPYC).", "RPBE relaxation of a clean slab, 2 runs (64 atoms): 21 to 336 s each on 16 vCPUs (AMD EPYC).", "RPBE single point of a clean slab, with the search for lower states, in the DFT code (64 atoms): 323 s on 16 vCPUs (AMD EPYC).", "RPBE states of a free atom in the DFT code (1 atoms): 17 s on 8 vCPUs (AMD EPYC).", "RPBE points that settle a minimum, and its search for lower states, in the DFT code (65 atoms): 27 s on one H100.", "RPBE points that settle a saddle, and its search for lower states, in the DFT code (65 atoms): 33 s on one H100."]}